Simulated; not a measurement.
{"material": "amorphous SiO₂/largely crystalline HfO₂ with an oxide layer of 50% Nd and 50% Sc", "family": "dipole layers between amorphous silica and largely crystalline hafnia", "design": {"dopant": "Sc", "codopant": "Nd", "share": 50}, "added_cations_1e14_per_cm2": {"Nd": 3.63, "Sc": 3.63}, "method": "Learned potentials made this structure. NEP89 quenched the two films, and PET-MAD relaxed them, and then, with every mass set to 25 u, melted the middle of the stack at 5000 K, held it at 3200 K for 4.5 ps, cooled it to 1400 K in 9 ps and then to 100 K, and relaxed it. r²SCAN in our DFT code at 500 eV (PAW, Γ point, dipole correction) then relaxed it for up to 12 steps, towards 0.12 eV/Å. Atoms tagged 0 stayed where the potentials put them, and those tagged 2 moved as one body. The undoped stacks' and crystalline oxides' values were calculated beforehand in our DFT code, with the same PAW files. A threshold shift is the vacuum step of a blank, which is the same stack with a layer of HfO₂, less this stack's. The learned potential is poor for open 4f shells, so it melted La in place of Nd, and only the DFT relaxation tells the two apart. There Nd is trivalent, with its 4f electrons held in the core, so their levels are left out of the gap.", "check_against_measurements": "This method missed its check: for six elements, differences between mean shifts were 0.32 V off, where 0.25 was allowed and predicting no change gives 0.44. That supports a large change's direction, and not its size. The other quantities are unchecked. No measured shift was compared for Nd. Measured with Sc alone, in other stacks: −0.05 V for a whole film of its oxide, with fixed charge taken out (Adachi et al., ECS Transactions 11(4), 157, 2007).", "limits": "There is no silicon channel, gate metal or fixed charge, and the layer was put at the interface by hand. The potentials have no explicit long-range electrostatics. PET-MAD's energies favour large dipoles more than r²SCAN's do, so it probably exaggerates differences between layers. The slab's free faces can set its gap. The melt's height is fixed by an assumed volume for each oxide, which the added thickness mostly repeats.", "note": "This is one small glass. Its step scatters from glass to glass by 0.6 to 1.2 V, depending on the layer, so only the mean of many is a prediction. A state's shares are as our DFT code divides it among the atoms, and another division would give other shares.", "caution": "Some of these results are doubtful; see the notes after them.", "zero_of_the_shifts": "The blank only adds HfO₂ to HfO₂, which should shift nothing, yet its vacuum step lies 0.26 ± 0.05 V from that of the stack with no layer, for an unknown cause. So the zero of these shifts is unsure by about that much, and those from the blank were mostly more negative than the measured ones.", "threshold_shift_of_all_cells_V": {"mean": -0.433, "standard_error": 0.063, "cells": 128, "mean_from_the_stack_with_no_layer": -0.168}, "r2SCAN": {"vacuum_step_hafnia_less_silica_eV": -1.587, "slab_gap_eV": 3.511, "highest_filled_state_shares": {"O": 0.95, "Si": 0.03, "Hf": 0.0, "Nd": 0.01, "Sc": 0.02}, "lowest_empty_state_shares": {"O": 0.39, "Si": 0.0, "Hf": 0.61, "Nd": 0.0, "Sc": 0.0}, "threshold_shift_V": -0.242, "largest_force_left_eV_per_angstrom": 0.097, "dopants": {"Nd": {"effective_coordination_number": 5.65, "oxygen_bond_angstrom": 2.418, "share_of_its_oxygens_on_Si": 0.26, "share_of_its_oxygens_on_Hf": 0.79}, "Sc": {"effective_coordination_number": 4.38, "oxygen_bond_angstrom": 2.066, "share_of_its_oxygens_on_Si": 0.6, "share_of_its_oxygens_on_Hf": 0.4}}, "Si_O_Si_bridges": 41, "oxygens_on_one_Si": 14, "O_O_bonds": 0}, "structure_from_the_learned_potentials": {"cell_angstrom": [10.5, 10.5, 29.0], "elements": "O O Si O O Si O O O O Si Si O Si O O Si Si Si O Si O O O Si Si O O O O Si Si O O O O Si O O O O O Si O Si Si O Si O O O O Si O O O O O O O O Si O Si Si Si O O Si O O O O O Hf O O O O O O Hf Hf Hf Hf O Hf Hf O O O O O O O Hf O Hf O O O O O O Hf O Hf Hf O O Hf O Hf O O O O O Hf Hf Hf O O Hf O O O Hf O O O Hf Hf O O Hf O O O O Hf Hf O O Nd O Sc O O Nd O O Sc O Nd Sc Nd O O Sc O O O O", "tags": "10011100110111100111001010010100011010000001010000110001011001111111010121122121211112211111222221211221122211222122111111112222111221221211222211111111111111111111", "positions_angstrom": [[9.622, 0.415, 11.635], [4.109, 6.675, 7.362], [1.584, 4.051, 7.885], [8.376, 8.531, 11.771], [4.92, 4.088, 10.769], [1.354, 4.571, 11.06], [2.352, 7.379, 5.608], [8.678, 5.124, 7.502], [3.792, 0.273, 18.554], [8.84, 3.241, 9.548], [1.629, 8.667, 6.329], [9.171, 9.553, 10.868], [1.282, 8.472, 13.042], [1.465, 9.029, 9.468], [8.415, 1.046, 14.001], [1.655, 8.47, 7.955], [7.398, 9.168, 8.418], [2.082, 7.46, 12.031], [9.417, 1.494, 12.819], [3.579, 7.501, 12.593], [3.836, 0.393, 6.186], [2.869, 3.189, 7.417], [6.166, 0.236, 12.42], [0.127, 3.354, 7.72], [5.052, 6.805, 12.768], [7.943, 5.652, 6.138], [7.91, 9.407, 5.318], [2.052, 7.933, 10.5], [6.96, 10.434, 7.498], [4.912, 9.855, 10.068], [5.672, 6.67, 7.781], [6.789, 10.482, 5.877], [5.194, 10.15, 5.636], [2.294, 10.395, 9.617], [5.889, 8.136, 13.176], [5.534, 3.272, 6.543], [1.445, 8.641, 14.675], [0.074, 8.82, 5.841], [6.182, 8.06, 8.477], [6.534, 6.389, 6.45], [7.602, 4.289, 5.265], [2.514, 9.981, 5.935], [3.943, 3.288, 6.187], [3.891, 1.796, 10.274], [9.007, 8.393, 6.044], [6.363, 9.458, 17.351], [3.984, 0.674, 7.792], [2.973, 6.073, 6.356], [8.116, 2.613, 7.168], [3.692, 1.853, 5.433], [10.249, 4.329, 11.477], [1.589, 4.522, 9.474], [9.042, 3.619, 8.016], [3.614, 4.779, 5.533], [7.008, 1.477, 5.232], [5.588, 6.594, 11.183], [8.846, 6.849, 5.491], [1.548, 5.92, 11.961], [10.405, 9.196, 9.88], [8.65, 8.45, 7.642], [5.913, 5.393, 8.749], [3.862, 0.383, 9.436], [8.374, 2.669, 12.092], [8.744, 3.841, 11.02], [3.942, 2.939, 11.413], [5.985, 5.221, 10.393], [5.936, 1.245, 14.967], [2.418, 3.525, 11.691], [7.038, 2.917, 6.002], [7.857, 9.838, 9.808], [1.665, 5.462, 7.107], [4.582, 2.543, 12.841], [0.382, 5.937, 23.761], [3.897, 5.987, 20.124], [10.304, 4.267, 19.418], [8.022, 7.678, 21.752], [5.302, 0.683, 21.948], [6.625, 2.19, 19.935], [8.067, 2.426, 23.707], [1.946, 9.353, 19.964], [0.377, 2.437, 23.766], [5.158, 6.372, 18.343], [2.29, 7.364, 19.636], [1.509, 5.912, 16.422], [7.819, 1.773, 15.874], [0.375, 9.439, 23.768], [6.774, 4.177, 23.334], [8.187, 7.55, 19.487], [8.875, 9.485, 19.915], [3.24, 5.486, 17.583], [5.049, 5.534, 13.702], [1.503, 7.74, 17.729], [8.022, 4.175, 21.749], [8.067, 9.423, 23.713], [5.302, 4.182, 21.944], [1.524, 7.688, 23.339], [0.052, 0.685, 21.95], [2.235, 0.802, 19.659], [2.772, 7.694, 21.752], [1.359, 2.746, 19.268], [6.026, 5.691, 16.686], [8.022, 0.674, 21.754], [5.302, 7.686, 21.946], [9.338, 2.476, 20.154], [3.071, 4.154, 19.273], [0.05, 7.687, 21.952], [4.186, 2.433, 22.233], [6.773, 7.678, 23.337], [0.343, 4.584, 17.544], [9.567, 3.044, 15.675], [1.522, 0.687, 23.342], [8.072, 5.922, 23.707], [9.438, 2.432, 22.236], [6.466, 2.58, 17.148], [5.626, 2.431, 23.761], [2.818, 9.439, 23.712], [3.896, 7.998, 18.562], [9.064, 1.005, 17.619], [7.046, 4.163, 19.856], [2.883, 9.334, 17.328], [5.125, 1.924, 18.467], [6.435, 0.169, 18.477], [9.102, 7.538, 17.742], [8.182, 0.892, 19.467], [2.773, 4.185, 21.748], [2.823, 5.938, 23.702], [2.82, 2.44, 23.71], [9.44, 5.931, 22.235], [9.354, 5.976, 20.175], [10.318, 5.737, 15.127], [1.445, 5.476, 19.748], [9.436, 9.434, 22.239], [6.771, 0.678, 23.339], [4.936, 9.41, 16.552], [5.629, 5.931, 23.758], [4.19, 5.934, 22.23], [6.658, 6.167, 19.771], [0.052, 4.182, 21.95], [0.049, 9.016, 15.379], [6.533, 8.092, 18.238], [1.527, 4.185, 23.337], [4.185, 9.435, 22.237], [5.624, 9.43, 23.765], [2.773, 0.692, 21.755], [8.382, 5.184, 16.292], [5.214, 4.18, 18.952], [6.526, 2.029, 13.202], [2.212, 7.292, 15.175], [7.131, 3.508, 14.776], [1.036, 2.305, 16.782], [7.497, 4.872, 10.953], [2.533, 9.785, 15.252], [9.588, 9.339, 17.009], [8.408, 4.261, 18.468], [4.817, 9.956, 14.192], [0.322, 4.052, 14.165], [4.877, 4.029, 15.454], [1.35, 0.193, 17.772], [1.938, 4.13, 15.311], [6.384, 9.131, 11.37], [0.239, 2.216, 13.321], [3.478, 2.798, 17.529], [3.812, 2.329, 20.139], [7.623, 9.754, 16.363]]}, "structure_after_r2SCAN": {"cell_angstrom": [10.5, 10.5, 29.0], "elements": "O O Si O O Si O O O O Si Si O Si O O Si Si Si O Si O O O Si Si O O O O Si Si O O O O Si O O O O O Si O Si Si O Si O O O O Si O O O O O O O O Si O Si Si Si O O Si O O O O O Hf O O O O O O Hf Hf Hf Hf O Hf Hf O O O O O O O Hf O Hf O O O O O O Hf O Hf Hf O O Hf O Hf O O O O O Hf Hf Hf O O Hf O O O Hf O O O Hf Hf O O Hf O O O O Hf Hf O O Nd O Sc O O Nd O O Sc O Nd Sc Nd O O Sc O O O O", "tags": "10011100110111100111001010010100011010000001010000110001011001111111010121122121211112211111222221211221122211222122111111112222111221221211222211111111111111111111", "positions_angstrom": [[9.545, 0.154, 11.68], [4.109, 6.675, 7.362], [1.584, 4.051, 7.885], [8.262, 8.246, 11.606], [4.746, 4.066, 10.68], [1.268, 4.482, 11.048], [2.352, 7.379, 5.608], [8.678, 5.124, 7.502], [3.463, 0.014, 18.272], [8.839, 3.23, 9.544], [1.629, 8.667, 6.329], [9.108, 9.34, 10.846], [1.089, 8.412, 12.781], [1.439, 8.981, 9.462], [8.18, 0.79, 13.909], [1.655, 8.47, 7.955], [7.398, 9.168, 8.418], [2.015, 7.388, 11.916], [9.296, 1.228, 12.838], [3.482, 7.496, 12.575], [3.836, 0.393, 6.186], [2.869, 3.189, 7.417], [5.961, 0.02, 12.291], [0.127, 3.354, 7.72], [4.919, 6.688, 12.741], [7.943, 5.652, 6.138], [7.91, 9.407, 5.318], [2.115, 7.845, 10.388], [6.96, 10.434, 7.498], [4.806, 9.722, 9.989], [5.672, 6.67, 7.781], [6.789, 10.482, 5.877], [5.194, 10.15, 5.636], [2.216, 10.38, 9.618], [5.809, 7.961, 13.192], [5.534, 3.272, 6.543], [1.154, 8.507, 14.42], [0.074, 8.82, 5.841], [6.182, 8.06, 8.477], [6.534, 6.389, 6.45], [7.602, 4.289, 5.265], [2.514, 9.981, 5.935], [3.943, 3.288, 6.187], [3.869, 1.716, 10.257], [9.007, 8.393, 6.044], [6.049, 9.172, 17.08], [3.984, 0.674, 7.792], [2.973, 6.073, 6.356], [8.116, 2.613, 7.168], [3.692, 1.853, 5.433], [10.166, 4.202, 11.558], [1.526, 4.502, 9.472], [9.042, 3.619, 8.016], [3.614, 4.779, 5.533], [7.008, 1.477, 5.232], [5.499, 6.526, 11.156], [8.846, 6.849, 5.491], [1.5, 5.851, 11.869], [10.376, 9.033, 9.887], [8.65, 8.45, 7.642], [5.913, 5.393, 8.749], [3.801, 0.314, 9.41], [8.345, 2.464, 12.06], [8.655, 3.701, 11.046], [3.835, 2.884, 11.361], [5.894, 5.142, 10.38], [5.67, 1.022, 14.796], [2.286, 3.384, 11.647], [7.038, 2.917, 6.002], [7.832, 9.81, 9.819], [1.665, 5.462, 7.107], [4.464, 2.508, 12.794], [-0.043, 5.65, 23.468], [3.515, 5.713, 19.847], [9.933, 3.995, 19.122], [7.597, 7.391, 21.46], [4.876, 0.396, 21.655], [6.237, 1.912, 19.667], [7.641, 2.139, 23.414], [1.652, 9.086, 19.624], [-0.049, 2.15, 23.474], [4.799, 6.087, 18.056], [1.935, 7.084, 19.323], [1.132, 5.687, 16.151], [7.537, 1.529, 15.748], [-0.05, 9.152, 23.475], [6.349, 3.89, 23.041], [7.81, 7.258, 19.193], [8.493, 9.194, 19.641], [2.846, 5.257, 17.35], [4.794, 5.367, 13.568], [1.118, 7.521, 17.438], [7.597, 3.888, 21.456], [7.641, 9.136, 23.42], [4.876, 3.896, 21.651], [1.099, 7.401, 23.046], [-0.374, 0.398, 21.658], [1.875, 0.55, 19.334], [2.347, 7.407, 21.459], [0.981, 2.484, 18.938], [5.686, 5.409, 16.434], [7.597, 0.387, 21.462], [4.876, 7.399, 21.653], [8.943, 2.2, 19.87], [2.687, 3.902, 18.983], [-0.376, 7.4, 21.659], [3.761, 2.146, 21.94], [6.347, 7.391, 23.044], [0.005, 4.331, 17.271], [9.21, 2.822, 15.507], [1.097, 0.4, 23.049], [7.646, 5.635, 23.414], [9.012, 2.145, 21.943], [6.12, 2.384, 16.915], [5.2, 2.144, 23.468], [2.392, 9.152, 23.419], [3.544, 7.719, 18.259], [8.725, 0.718, 17.396], [6.671, 3.885, 19.551], [2.561, 9.086, 17.067], [4.757, 1.674, 18.181], [6.093, -0.086, 18.17], [8.754, 7.245, 17.47], [7.793, 0.608, 19.217], [2.348, 3.898, 21.455], [2.398, 5.651, 23.41], [2.395, 2.154, 23.417], [9.014, 5.644, 21.942], [8.948, 5.676, 19.893], [9.942, 5.508, 14.893], [1.053, 5.22, 19.481], [9.01, 9.147, 21.946], [6.346, 0.391, 23.046], [4.63, 9.128, 16.279], [5.204, 5.644, 23.465], [3.764, 5.647, 21.937], [6.28, 5.876, 19.491], [-0.374, 3.895, 21.657], [-0.241, 8.927, 15.092], [6.17, 7.826, 17.996], [1.102, 3.898, 23.044], [3.76, 9.148, 21.944], [5.199, 9.144, 23.472], [2.347, 0.405, 21.462], [8.018, 4.889, 16.033], [4.82, 3.903, 18.684], [6.363, 1.789, 13.06], [1.792, 7.093, 14.9], [6.868, 3.291, 14.563], [0.749, 2.112, 16.486], [7.357, 4.677, 11.014], [2.303, 9.572, 14.995], [9.305, 9.065, 16.775], [8.045, 3.991, 18.17], [4.582, 9.722, 14.017], [-0.034, 3.845, 13.953], [4.628, 3.708, 15.194], [1.025, -0.025, 17.465], [1.593, 3.94, 15.055], [6.271, 8.912, 11.277], [0.122, 1.873, 13.425], [3.131, 2.541, 17.191], [3.413, 2.056, 19.839], [7.333, 9.433, 16.129]]}, "notes_on_the_results": {"known_limit": "Where our DFT code holds a lanthanide's 4f shell in the core, it uses pslibrary's PAW files with an added f projector. That projector was set by agreement with VASP, so a repeat in VASP isn't wholly independent. "}, "run_times": ["melt and quench of 2 cells with the learned potential PET-MAD, 64 runs (164 atoms): 2,202 to 6,378 s each on 4 vCPUs (AMD EPYC, Intel Xeon).", "r²SCAN relaxation in our DFT code, 128 runs (164 atoms): 132 to 704 s each on 16 vCPUs (AMD EPYC, Intel Xeon).", "HSE06 single point in our DFT code, 4 runs (164 atoms): 435 to 778 s each on 16 vCPUs (AMD EPYC)."]}